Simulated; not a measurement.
{"formula": "Ti5AuZn6", "space_group": "Immm", "property": "magnetic ordering temperature, exchange couplings and magnons", "method": {"name": "r²SCAN linear response, with a classical Monte Carlo", "program": "The DFT code and UppASD 6.0.2"}, "notes": ["The spins are turned slightly, with all the electrons free to relax, and the energy is mapped on E = −Σ J e·e over pairs of unit vectors, so a positive J favours parallel spins.", "The model leaves out anisotropy, which can hold a collinear order against a small gain.", "The Curie–Weiss temperature is much rougher than an ordering temperature, and can have the wrong sign where couplings compete.", "A coupling's neighbours are the number of such pairs that an atom of its first site has, on average.", "An element's sites are numbered as they come in the structure.", "The values leave out spin–orbit coupling.", "The remaining notes are on the crystal's structure and ground state.", "A non-collinear magnetic order, of which none was calculated, may be lower.", "r²SCAN can give a metal moments that are too large, or that the real one lacks, and can choose the wrong order."], "caution": "Some of these results are doubtful; see the notes after them.", "structure": {"cell": {"a": 3.976, "b": 7.685, "c": 12.076}, "sites": [["Ti", "2a", 0, 0, 0], ["Ti", "4i", 0, 0, 0.3223], ["Ti", "4j", 0.5, 0, 0.1612], ["Au", "2d", 0.5, 0, 0.5], ["Zn", "4h", 0, 0.2425, 0.5], ["Zn", "8l", 0, 0.2538, 0.1665]], "relaxed_in": "r²SCAN", "starting_structure": "a calculated one from the Alexandria database"}, "values": {"curie_temperature_K": null, "mean_field_temperature_K": null, "curie_weiss_temperature_K": 158, "model_keeps_the_order": false, "magnon_bandwidth_meV": null, "mean_spins_with_what_they_induce_μB": {"Ti1": 0.92, "Ti2": 0.83, "Ti3": 0.96}, "chief_couplings": [{"pair": "Ti2–Ti3", "distance_Å": 2.78, "neighbours": 2, "spins": "parallel", "J_meV": 25.7}, {"pair": "Ti2–Ti3", "distance_Å": 3.85, "neighbours": 1, "spins": "opposed", "J_meV": -0.5}, {"pair": "Ti2–Ti3", "distance_Å": 3.85, "neighbours": 1, "spins": "opposed", "J_meV": 0.1}, {"pair": "Ti1–Ti3", "distance_Å": 2.78, "neighbours": 4, "spins": "half opposed", "J_meV": 16.7}, {"pair": "Ti1–Ti2", "distance_Å": 3.89, "neighbours": 2, "spins": "half opposed", "J_meV": -10.5}, {"pair": "Ti1–Ti2", "distance_Å": 4.83, "neighbours": 8, "spins": "half opposed", "J_meV": -2.8}, {"pair": "Ti3–Ti3", "distance_Å": 3.89, "neighbours": 1, "spins": "opposed", "J_meV": -8.8}, {"pair": "Ti1–Ti1", "distance_Å": 3.98, "neighbours": 2, "spins": "parallel", "J_meV": -2.4}, {"pair": "Ti2–Ti2", "distance_Å": 3.98, "neighbours": 2, "spins": "parallel", "J_meV": -5.0}, {"pair": "Ti2–Ti2", "distance_Å": 4.29, "neighbours": 1, "spins": "opposed", "J_meV": -5.3}]}, "ground_state": {"method": "r²SCAN", "program": "dft", "energy_above_hull_meV_per_atom": 83, "magnetic_order": "ferrimagnetic", "kind_of_order_is_decided_in_this_method": false}, "notes_on_the_results": {"notes": ["In this calculation it is a metal.", "All of one atom's couplings add up to: Ti1 +2.79, Ti2 +64.9, Ti3 +76.3 meV. In such a sum each counts as positive where it favours this order. The model fades them out between 12 and 24 Å, and each sum is of the faded ones, though the chief couplings are given whole. Pairs that the crystal's symmetry relates have different couplings in this order, which no Heisenberg model on a rigid lattice would give. One cause may be that the order strains the cell, so that the pairs' lengths differ from those listed by up to 0.02 Å. The couplings are therefore averaged, and then add up to: Ti1 −3.08, Ti2 +62.0, Ti3 +76.3 meV. In the model, parallel spins lie 8.4 meV per spin above this order, with the structure held.", "Cooled in UppASD, the model ends in a spiral or canted state, 3.4 meV per spin below this order. That gain is 10.9% of the cooled state's energy. In that state the Ti1–Ti3 pairs at 2.78 Å that are opposed in this order have a mean cosine of +0.43, and the Ti1–Ti3 pairs at 2.78 Å that are parallel in this order have a mean cosine of +0.42. That is for the averaged couplings. With those that were calculated, a small turn lowers this order's energy markedly, so a canted state or another order may lie lower.", "In a classical Monte Carlo (UppASD) the cooled state orders at 145 K, against 269 K in mean field. Since that state isn't the collinear order that was calculated, neither of its temperatures is given as a value. Couplings from small turns may not hold so far from the calculated order, so they suggest only that turning some spins would lower it. Moments this small change their size as they turn, which the model leaves out, so the temperatures may be wrong by a factor of two or more. In a ferrimagnet the Curie–Weiss temperature describes only the susceptibility far above the transition, and says little about the transition itself.", "The response is on a k-mesh of 675 points, with a smearing of 0.1 eV.", "A metal's distant couplings converge slowly. In our test on 142 metals of up to 16 atoms, by the force theorem, a k-mesh 1.5 times as fine, with the couplings faded out by 36 Å, changed the mean-field temperature by a median 1%. It changed those stiffnesses and magnon speeds that we would give as values by a median 3%, and one in ten by over 14%, and it reversed the order's stability against small turns in 9 of the metals.", "The remaining notes are on the crystal's structure and ground state.", "The magnetic order is undecided, since the lowest states are too close to rank with confidence.", "In its magnetic order, a distortion shifts atoms by up to 0.02 Å, which is averaged out in the structure that is given."]}, "run_times": {"this_property": ["r²SCAN single point (12 atoms, 96 k-points, spin-polarised, light settings): 32 s on 4 vCPUs (Intel Xeon).", "r²SCAN single point with exchange couplings (12 atoms, 675 k-points, spin-polarised): 17 min on 16 vCPUs (Intel Xeon).", "UppASD, classical Heisenberg Monte Carlo temperature scan with the model's ground state (5 spins and 3,980 couplings per cell, supercells of some thousands of spins): 6.4 min on 4 vCPUs (AMD EPYC).", "Together these used 5.1 vCPU-hours."]}}